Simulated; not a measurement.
{"formula": "Ba3Ag3In8", "space_group": "Immm", "property": "relaxed structure and formation energy", "method": {"name": "r²SCAN", "program": "dft", "known_error": "On alloys and other crystals with few anions or none in our tests, it missed measured formation enthalpies by 0.05 eV per atom and volumes by 1.5% on average. Its competing phases and elements may have used any of our builds. Put on one zero, their energies agreed within 0.13 meV per atom in nine of ten, but about one magnetic run in fifty ended in another state."}, "notes": ["A learned potential took the relaxation's first steps, and DFT finished it. No distortion of lower symmetry was looked for, except any that an order of spins or orbitals brings, so the crystal may be unstable against one.", "The hull is built from a list of measured and predicted phases of these elements, in the same method. Most of those were relaxed by a learned potential and then loosely by DFT, which in a few left the potential's cell as it was.", "In our tests the cohesive energies of 22 transition metals missed by 0.4 eV per atom on average, and a compound carries its elements' errors in proportion.", "The states at the Fermi level are averaged over about 0.1 eV.", "A label such as Ba1 counts that element's sites, in the structure's order.", "The formation energy is relative to bcc Ba, fcc Ag and tetragonal In.", "Our list of phases has no other structure of this formula, so none was compared."], "structure": {"cell": {"a": 4.948, "b": 11.16, "c": 14.139}, "sites": [["Ba", "2a", 0, 0, 0], ["Ba", "4i", 0, 0, 0.3086], ["Ag", "2d", 0.5, 0, 0.5], ["Ag", "4h", 0, 0.2117, 0.5], ["In", "8l", 0, 0.2863, 0.1256], ["In", "8l", 0, 0.3615, 0.3359]], "relaxed_in": "r²SCAN", "before_relaxation": {"source": "a calculated one from the Alexandria database", "space_group": "Immm", "cell": {"a": 5.005, "b": 11.183, "c": 14.286}, "sites": [["Ba", "2a", 0, 0, 0], ["Ba", "4i", 0, 0, 0.308], ["Ag", "2d", 0.5, 0, 0.5], ["Ag", "4h", 0, 0.21, 0.5], ["In", "8l", 0, 0.286, 0.1258], ["In", "8l", 0, 0.3614, 0.3359]]}}, "values": {"formation_energy_eV_per_atom": -0.423, "energy_above_hull_meV_per_atom": 53, "cohesive_energy_eV_per_atom": 2.85, "band_gap_eV": 0.0, "states_at_fermi_level_per_eV_per_atom": 0.39, "unenhanced_sommerfeld_coefficient_mJ_per_K2_per_mol_of_atoms": 0.92, "density_g_per_cm3": 7.04, "volume_Å3_per_atom": 27.88, "magnetic_order": "none", "dimensions_of_bonding": 3, "is_polar": false, "nearest_neighbours_Å": {"Ag–In": 2.86, "Ba–In": 3.56}, "neighbours": {"Ba1": "12 In (4 at 3.66 and 8 at 3.73 Å), 4 Ag at 4.06 Å and 2 Ba at 4.36 Å", "Ba2": "12 In (8 at 3.56, 2 at 4.05 and 2 at 4.11 Å), 4 Ag (2 at 3.59 and 2 at 3.67 Å) and 1 Ba at 4.36 Å", "Ag1": "4 In at 2.97 Å, 4 Ag at 3.42 Å and 4 Ba at 3.67 Å [distorted cuboctahedron]", "Ag2": "6 In (2 at 2.86 and 4 at 3.05 Å), 2 Ag at 3.42 Å and 4 Ba (2 at 3.59 and 2 at 4.06 Å)", "In1": "3 Ag (1 at 2.97 and 2 at 3.05 Å), 4 In (2 at 3.02, 1 at 3.09 and 1 at 3.55 Å) and 4 Ba (2 at 3.56, 1 at 3.66 and 1 at 4.11 Å)", "In2": "1 Ag at 2.86 Å, 4 In (2 at 3.02 and 2 at 3.09 Å) and 5 Ba (2 at 3.56, 2 at 3.73 and 1 at 4.05 Å)"}, "lowest_mixture_of_other_formulas": [{"formula": "BaAgIn3", "space_group": "I4mm", "share_of_atoms": 0.714, "formation_energy_eV_per_atom": -0.47, "structure_is_from": "OQMD"}, {"formula": "BaIn2", "space_group": "Imma", "share_of_atoms": 0.214, "formation_energy_eV_per_atom": -0.655, "structure_is_from": "the Materials Project"}, {"formula": "Ag", "share_of_atoms": 0.071}], "energy_above_that_mixture_meV_per_atom": 53}, "notes_on_the_results": {"notes": ["The relaxed crystal is itself among the listed phases, one from Alexandria.", "No moments survive from a start with parallel spins."]}, "run_times": {"relaxation_and_ground_state": ["The learned potential PET-MAD, first guess at the structure, which DFT may not use (14 atoms): 10 s on 4 vCPUs (Intel Xeon).", "r²SCAN single point, 2 runs (14 atoms): 15 s (96 k-points, light settings) and 32 s (45 k-points, spin-polarised) on 4 vCPUs (Intel Xeon).", "r²SCAN single point, 2 runs (14 atoms): 13 s (96 k-points, spin-polarised, light settings) and 18 s (288 k-points) on 16 vCPUs (Intel Xeon).", "r²SCAN relaxation (14 atoms, 96 k-points, 5 steps): 12 s on 16 vCPUs (AMD EPYC).", "r²SCAN single point with band energies (14 atoms, 135 k-points, bands at 114 k-points): 17 s on 16 vCPUs (AMD EPYC).", "Together these used 20 vCPU-minutes."]}}